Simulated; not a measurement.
{"formula": "Ta3Te4Se2", "space_group": "P3m1", "property": "Bader charges", "method": {"name": "r²SCAN+rVV10, with Bader's analysis of the density", "program": "our DFT code", "known_error": "In our tests on over 100 crystals, our DFT code's and VASP's mean charges of an element differed by 0.01 e in the median, and by about 0.3 e at most, in perchlorates, where our DFT code's match a calculation with all the electrons."}, "notes": ["Sites are numbered by element in the order of the structure's list, and are given only where an element's atoms differ by 0.05 e or more.", "A Bader charge is not an oxidation state: in a salt it's usually smaller, and in an alloy it also counts how the atoms share the space.", "Our own script averages the atoms' charges, and gives any maximum of the density on a bond between two like atoms of a non-metal or metalloid to those atoms.", "Electrons between the atoms, as in an electride, count as an atom's unless the density has a maximum there.", "The values leave out spin–orbit coupling.", "The remaining notes are on the crystal's structure and ground state.", "The magnetic orders were compared without spin–orbit coupling, which is strong on Ta, and can change which is lowest.", "r²SCAN+rVV10 can give a metal moments that are too large, or that the real one lacks, and can choose the wrong order."], "caution": "The crystal's structure or ground state is in some doubt; see the notes after the results.", "structure": {"cell": {"a": 3.599, "c": 21.289}, "sites": [["Ta", "1a", 0, 0, 0], ["Ta", "1a", 0, 0, 0.3472], ["Ta", "1b", "1/3", "2/3", 0.6654], ["Te", "1a", 0, 0, 0.5784], ["Te", "1a", 0, 0, 0.7524], ["Te", "1b", "1/3", "2/3", 0.0871], ["Te", "1b", "1/3", "2/3", 0.9131], ["Se", "1b", "1/3", "2/3", 0.271], ["Se", "1b", "1/3", "2/3", 0.4234]], "relaxed_in": "r²SCAN+rVV10", "starting_structure": "a calculated one from the Alexandria database"}, "values": {"mean_charges_e": {"Ta": 1.4, "Te": -0.62, "Se": -0.86}, "charges_of_unlike_sites_e": {"Ta1": 1.27, "Ta2": 1.68, "Ta3": 1.27}, "mean_basin_volumes_Å3": {"Ta": 15.4, "Te": 33.0, "Se": 30.1}}, "ground_state": {"method": "r²SCAN+rVV10", "program": "our DFT code", "energy_above_hull_meV_per_atom": 50, "magnetic_order": "antiferromagnetic", "kind_of_order_is_decided_in_this_method": false}, "notes_on_the_results": {"notes": ["The remaining notes are on the crystal's structure and ground state.", "Another structure of this formula, one from our own calculations in space group Cm, lies 50 meV per atom below the crystal.", "The magnetic order is undecided, since the lowest states are too close to rank with confidence.", "Spin–orbit coupling takes the ground state's density of states at the Fermi level from 0.41 to 0.70 per eV per atom. So large a change may come from a sharp peak, and is then unreliable."]}, "run_times": {"this_property": ["Our DFT code, r²SCAN+rVV10 single point with Bader charges (18 atoms, 225 k-points, spin-polarised): 64 s on 16 vCPUs (AMD EPYC)."]}}